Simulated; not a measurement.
{"formula": "Ca5GeSe6", "space_group": "C2/m", "property": "orbital make-up of the electronic states", "method": {"name": "r²SCAN+rVV10, with Löwdin's projections of the states", "program": "our DFT code", "known_error": "In our tests on 61 crystals, our DFT code and VASP agreed within 0.05 eV on a centre and 1 point on a share nine times in ten, but another choice of orbitals often changes a share by 10 to 60% of itself, and typically moves a centre by 0.1 eV, or by 0.3 for an early metal's d and 0.7 for a metal's p."}, "notes": ["Our DFT code projects the states on free atoms' orbitals, made orthogonal by Löwdin's method, and our own script averages over energy, so counts and shares are approximate.", "A shell's centre is the mean energy of the middle 80% of its filled states, over all its element's atoms, and its marks are the means around their 10% and 90% points. Its count includes its share of the bonds, so a formally empty shell has one too.", "Energies are from the valence-band top, and states are counted down to −17 eV. A shell may have gaps between its marks, so its centre is a mean and needn't be a level. Weight in a distant band can pull a mark far out, and the centre too.", "The shares of the highest filled and the lowest empty state are means over any states that are degenerate with them. Those within 0.3 eV can differ, since a flatter band nearby can outweigh that state.", "The rest of the states lies in shells that aren't named, such as most elements' outer s, or in no orbital, as between the atoms. Most metals' empty p shells aren't projected on, so their neighbours' counts and shares take in part of that weight.", "The empty d shell of Ca is projected on for the shares, and not for the counts.", "The d shell of Ca is wide enough to take in part of the neighbours' states, so its weight in the filled states can be too high.", "These states are calculated without spin–orbit coupling, which would split Se 4p.", "The remaining notes are on the crystal's structure and ground state.", "The gap in r²SCAN+rVV10 is typically 20 to 30% too narrow, by our tests."], "structure": {"cell": {"a": 7.191, "b": 12.453, "c": 7.19, "beta": 109.47}, "sites": [["Ca", "2a", 0, 0, 0], ["Ca", "4g", 0, 0.3338, 0], ["Ca", "4h", 0, 0.1667, 0.5], ["Ge", "2d", 0, 0.5, 0.5], ["Se", "4i", 0.2543, 0, 0.7459], ["Se", "8j", 0.2461, 0.3361, 0.7469]], "relaxed_in": "r²SCAN+rVV10", "starting_structure": "a calculated one from the Alexandria database"}, "values": {"filled_shells": {"Ge 4s": {"electrons_per_atom": 1.9, "centre_eV": -6.08, "lower_mark_eV": -9.0, "upper_mark_eV": -0.2}, "Ge 4p": {"electrons_per_atom": 1.8, "centre_eV": null, "lower_mark_eV": null, "upper_mark_eV": -1.8}, "Se 4p": {"electrons_per_atom": 5.3, "centre_eV": -1.73, "lower_mark_eV": -3.1, "upper_mark_eV": -0.7}}, "shares_within_0.3_eV_of_the_valence_band_top_percent": {"Se 4p": 63, "Ge 4s": 21, "Ca 3d": 14, "the rest": 3}, "shares_within_0.3_eV_of_the_conduction_band_bottom_percent": {"Ca 3d": 89, "Se 4p": 2, "the rest": 9}, "shares_of_the_highest_filled_state_percent": {"Se 4p": 62, "Ge 4s": 21, "Ca 3d": 16, "the rest": 2}, "shares_of_the_lowest_empty_state_percent": {"Ca 3d": 91, "Se 4p": 1, "the rest": 9}}, "ground_state": {"method": "r²SCAN+rVV10", "program": "our DFT code", "energy_above_hull_meV_per_atom": 40, "magnetic_order": "none"}, "notes_on_the_results": {"notes": ["Part of Ge 4p lies far down, among the s bands, which pull its lower mark down to −11.0 eV, and can pull its centre too, which comes out at −3.58 eV, so neither is given as a value."]}, "run_times": {"this_property": ["Our DFT code, r²SCAN+rVV10 single point with density of states, 2 runs (12 atoms, 100 k-points, 800-point k-mesh for the density of states): 43 to 46 s each on 16 vCPUs (AMD EPYC).", "Of these, the runs added for the analysis of the shells (methods run: r²SCAN+rVV10) used 12 vCPU-minutes.", "Of these, the runs added for the analysis of the band edges (methods run: r²SCAN+rVV10) used 11 vCPU-minutes.", "A calculation may also rest on runs that weren't added for it."]}}